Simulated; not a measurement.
{"formula": "BaLaAgTe2S", "space_group": "Cmcm", "property": "Bader charges", "method": {"name": "r²SCAN+rVV10, with Bader's analysis of the density", "program": "our DFT code", "known_error": "In our tests on over 100 crystals, our DFT code's and VASP's mean charges of an element differed by 0.01 e in the median, and by about 0.3 e at most, in perchlorates, where our DFT code's match a calculation with all the electrons."}, "notes": ["A Bader charge is not an oxidation state: in a salt it's usually smaller, and in an alloy it also counts how the atoms share the space.", "Our own script averages the atoms' charges, and gives any maximum of the density on a bond between two like atoms of a non-metal or metalloid to those atoms.", "The values leave out spin–orbit coupling.", "The remaining notes are on the crystal's structure and ground state.", "r²SCAN+rVV10 puts Cu's and Ag's filled d levels too high, so such a compound's gap is typically 0.6 to 1.1 eV too narrow, and can close.", "With spin–orbit coupling a gap in r²SCAN+rVV10 is usually too narrow, so it needn't be nearer the real one than the gap without."], "values": {"mean_charges_e": {"Ag": 0.11, "Ba": 1.44, "La": 1.78, "Te": -1.07, "S": -1.19}, "mean_basin_volumes_Å3": {"Ag": 21.8, "Ba": 27.8, "La": 22.1, "Te": 42.3, "S": 28.5}}, "structure": {"cell": {"a": 4.518, "b": 14.862, "c": 11.006}, "sites": [["Ag", "4c", 0, 0.4775, 0.25], ["Ba", "4c", 0, 0.7263, 0.25], ["La", "4a", 0, 0, 0], ["Te", "8f", 0, 0.3527, 0.0604], ["S", "4c", 0, 0.07, 0.25]], "relaxed_in": "r²SCAN+rVV10", "starting_structure": "a calculated one from the Open Quantum Materials Database"}, "ground_state": {"method": "r²SCAN+rVV10", "program": "our DFT code", "energy_above_hull_meV_per_atom": 20, "magnetic_order": "none"}, "run_times": {"this_property": ["Our DFT code, r²SCAN+rVV10 single point with Bader charges (12 atoms, 120 k-points): 37 s on 4 vCPUs (AMD EPYC)."]}}